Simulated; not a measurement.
{"formula": "MgCuAg14", "space_group": "Amm2", "property": "orbital make-up of the electronic states", "method": {"name": "r²SCAN, with Löwdin's projections of the states", "program": "our DFT code", "known_error": "In our tests on 61 crystals, our DFT code and VASP agreed within 0.05 eV on a centre and 1 point on a share nine times in ten, but another choice of orbitals often changes a share by 10 to 60% of itself, and typically moves a centre by 0.1 eV, or by 0.3 for an early metal's d and 0.7 for a metal's p."}, "notes": ["Our DFT code projects the states on free atoms' orbitals, made orthogonal by Löwdin's method, and our own script averages over energy, so counts and shares are approximate.", "A shell's centre is the mean energy of the middle 80% of its filled states, over all its element's atoms, and its marks are the means around their 10% and 90% points. Its count includes its share of the bonds, so a formally empty shell has one too.", "Energies are from the Fermi level, and states are counted down to −12 eV. A shell may have gaps between its marks, so its centre is a mean and needn't be a level. Weight in a distant band can pull a mark far out, and the centre too.", "Densities of states are of both spins, and are converged to about 5%, except beside narrow peaks and in dips. Those at the Fermi level are averaged over about 0.1 eV, so beside a steep edge they take in its tail."], "caution": "Some of these results are doubtful; see the notes after them.", "structure": {"cell": {"a": 9.416, "b": 5.782, "c": 9.994}, "sites": [["Mg", "2a", 0, 0, 0], ["Cu", "2a", 0, 0, 0.4976], ["Ag", "2b", 0.5, 0, 0.3339], ["Ag", "2b", 0.5, 0, 0.833], ["Ag", "4c", 0.2441, 0, 0.6641], ["Ag", "4c", 0.2511, 0, 0.1657], ["Ag", "4d", 0, 0.2481, 0.249], ["Ag", "4e", 0.5, 0.2488, 0.5826], ["Ag", "8f", 0.2446, 0.2481, 0.4171]], "relaxed_in": "r²SCAN", "starting_structure": "a calculated one from the Alexandria database"}, "values": {"filled_shells": {"Cu 3d": {"electrons_per_atom": 9.9, "centre_eV": -2.49, "lower_mark_eV": -3.6, "upper_mark_eV": -2.1}, "Ag 4d": {"electrons_per_atom": 9.9, "centre_eV": -4.87, "lower_mark_eV": -6.2, "upper_mark_eV": -3.5}}, "states_at_the_fermi_level_per_eV_per_atom": 0.29, "mean_states_per_eV_per_atom_in_ranges_from_the_fermi_level": {"−1.5 to 0 eV": 0.25, "−0.3 to 0 eV": 0.23, "0 to 0.3 eV": 0.28, "0 to 1.5 eV": 0.27}, "shares_at_the_fermi_level_percent": {"Ag 4d": 12, "Cu 3d": 2, "the rest": 86}, "states_at_the_fermi_level_per_eV_per_atom_of_its_element": {"Cu 3d": 0.084, "Ag 4d": 0.042}}, "ground_state": {"method": "r²SCAN", "program": "our DFT code", "energy_above_hull_meV_per_atom": 30, "magnetic_order": "none"}, "notes_on_the_results": {"notes": ["Within 1.5 eV of the Fermi level the density of states, per eV and atom and averaged over about 0.1 eV, is highest (0.30) at +0.05 eV. Within 1.5 eV of the Fermi level it is lowest (0.20) at −0.25 eV.", "The rest of the states lies in shells that aren't named, such as most elements' outer s, or in no orbital, as between the atoms. At the Fermi level it is so large that the named shells are a poor description. Most metals' empty p shells aren't projected on, so their neighbours' counts and shares take in part of that weight."]}, "run_times": {"this_property": ["Our DFT code, r²SCAN single point with density of states (16 atoms, 196 k-points, 1,183-point k-mesh for the density of states): 2.9 min on 16 vCPUs (Intel Xeon)."]}}